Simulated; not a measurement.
{"formula": "Ca2AuZn2", "space_group": "C2/m", "property": "relaxed structure and formation energy", "method": {"name": "r²SCAN", "program": "our DFT code", "known_error": "On alloys and other crystals with few anions or none in our tests, it missed measured formation enthalpies by 0.05 eV per atom and volumes by 1.5% on average. Its competing phases and elements may have used any of our builds. Put on one zero, their energies agreed within 0.13 meV per atom in nine of ten, but about one magnetic run in fifty ended in another state."}, "notes": ["A learned potential took the relaxation's first steps, and DFT finished it. No distortion of lower symmetry was looked for, except any that an order of spins or orbitals brings, so the crystal may be unstable against one.", "The values with spin–orbit coupling rest on a further run, with no atom moved. All the others leave it out. In our tests on six compounds, our DFT code and VASP differed by 0.01 eV per atom on average in the coupling's effect on the formation energy.", "The hull is built from a list of measured and predicted phases of these elements, in the same method. Most of those were relaxed by a learned potential and then loosely by DFT, which in a few left the potential's cell as it was.", "In our tests the cohesive energies of 22 transition metals missed by 0.4 eV per atom on average, and a compound carries its elements' errors in proportion.", "The states at the Fermi level are averaged over about 0.1 eV.", "A label such as Ca1 counts that element's sites, in the structure's order.", "The formation energy is relative to fcc Ca, fcc Au and hcp Zn.", "Our list of phases has no other structure of this formula, so none was compared."], "values": {"formation_energy_eV_per_atom": -0.492, "energy_above_hull_meV_per_atom": 40, "cohesive_energy_eV_per_atom": 2.6, "band_gap_eV": 0.0, "states_at_fermi_level_per_eV_per_atom": 0.55, "unenhanced_sommerfeld_coefficient_mJ_per_K2_per_mol_of_atoms": 1.29, "density_g_per_cm3": 5.84, "volume_Å3_per_atom": 23.2, "magnetic_order": "none", "formation_energy_with_spin_orbit_eV_per_atom": -0.504, "band_gap_with_spin_orbit_eV": 0.0, "states_at_fermi_level_with_spin_orbit_per_eV_per_atom": 0.53, "dimensions_of_bonding": 3, "is_polar": false, "nearest_neighbours_Å": {"Zn–Zn": 2.51, "Au–Zn": 2.62, "Ca–Zn": 3.09}, "neighbours": {"Ca1": "7 Zn at 3.09 to 3.33 Å, 4 Au (2 at 3.11, 1 at 3.14 and 1 at 3.44 Å) and 4 Ca (2 at 3.73 and 2 at 3.85 Å)", "Ca2": "6 Zn at 3.11 to 3.27 Å, 2 Au at 3.21 Å and 6 Ca at 3.73 to 3.90 Å", "Au": "4 Zn (2 at 2.62, 1 at 2.63 and 1 at 2.86 Å) and 6 Ca at 3.11 to 3.44 Å", "Zn1": "3 Au (2 at 2.62 and 1 at 2.86 Å), 1 Zn at 2.72 Å and 6 Ca at 3.09 to 3.33 Å", "Zn2": "1 Zn at 2.51 Å, 1 Au at 2.63 Å (Zn–Zn–Au 119°) and 7 Ca at 3.11 to 3.27 Å"}, "shortest_distances_of_other_pairs_Å": {"Au–Au": 3.98}, "lowest_mixture_of_other_formulas": [{"formula": "CaZn2", "space_group": "Imma", "share_of_atoms": 0.6, "formation_energy_eV_per_atom": -0.318, "structure_is_from": "the Materials Project"}, {"formula": "CaAu", "space_group": "P2_1/m", "share_of_atoms": 0.4, "formation_energy_eV_per_atom": -0.853, "structure_is_by_analogy": true}], "energy_above_that_mixture_meV_per_atom": 40}, "structure": {"cell": {"a": 10.693, "b": 4.402, "c": 10.983, "beta": 116.19}, "sites": [["Ca", "4i", 0.0141, 0, 0.3365], ["Ca", "4i", 0.1985, 0, 0.1173], ["Au", "4i", 0.2788, 0, 0.6611], ["Zn", "4i", 0.3586, 0, 0.4449], ["Zn", "4i", 0.4903, 0, 0.11]], "relaxed_in": "r²SCAN", "before_relaxation": {"source": "a calculated one from the Alexandria database", "space_group": "C2/m", "cell": {"a": 10.802, "b": 4.461, "c": 10.998, "beta": 116.06}, "sites": [["Ca", "4i", 0.0138, 0, 0.3362], ["Ca", "4i", 0.1974, 0, 0.1169], ["Au", "4i", 0.279, 0, 0.6616], ["Zn", "4i", 0.3597, 0, 0.4445], ["Zn", "4i", 0.4861, 0, 0.1101]]}}, "notes_on_the_results": {"notes": ["No lower state came from starting with parallel or opposed spins."]}, "run_times": {"relaxation_and_ground_state": ["The learned potential PET-MAD, first guess at the structure, which DFT may not use (10 atoms): 11 s on 4 vCPUs (AMD EPYC).", "Our DFT code, r²SCAN single point, 3 runs (10 atoms): from 11 s (144 k-points, light settings) to 22 s (50 k-points, spin-polarised) on 4 vCPUs (AMD EPYC), summing to 50 s.", "Our DFT code, r²SCAN single point, 9 runs: from 8 s (10 atoms, 144 k-points, spin-polarised, light settings) to 28 s (20 atoms, 81 k-points, spin-polarised, light settings) on 16 vCPUs (AMD EPYC), summing to 2.1 min.", "Our DFT code, r²SCAN relaxation (10 atoms, 196 k-points, 5 steps): 14 s on 16 vCPUs (AMD EPYC).", "Our DFT code, r²SCAN single point with band energies (10 atoms, 240 k-points, bands at 278 k-points): 21 s on 16 vCPUs (AMD EPYC).", "Our DFT code, r²SCAN single point with density of states (10 atoms, 100 k-points, 800-point k-mesh for the density of states): 15 s on 16 vCPUs (AMD EPYC).", "Our DFT code, r²SCAN+SOC single point with density of states (10 atoms, 100 k-points, 800-point k-mesh for the density of states): 49 s on 16 vCPUs (AMD EPYC).", "Together these used 64 vCPU-minutes."]}}